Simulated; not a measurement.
{"formula": "Y3MgIn3Te8", "space_group": "R-3m", "property": "optical response and colour of a metal", "method": {"name": "r²SCAN+rVV10", "program": "dft", "known_error": "In our tests on 21 metals, its reflectance near 633 nm missed the measured one by 4 percentage points in the median, but by 19 to 28 in copper, TiN and AuAl₂, and in an earlier test by 38 in VN."}, "notes": ["The spectrum is that of independent particles, without local fields or spin–orbit coupling. The free electrons' damping isn't calculated, but taken as 0.1 eV. The transitions between bands are smeared by 0.1 eV, and their lifetimes, which would smooth peaks and dips, are left out.", "A reflectance is a flat surface's at normal incidence, and the colour is that of its mirror reflection in daylight. They and ε are means over polarisations. The film is free-standing and has that mean ε, and the sunlight is AM1.5G. The sphere is far smaller than the wavelength, and a value for a range is a mean over photon energy.", "The lowest plasmon is taken as the first energy at which ε₁ rises through zero with an ε₂ under 2, or under 5 if that zero is sharp. The strongest peak of energy loss can lie far higher. Over 8 eV ε₁ often grazes zero, so the plasmon can be many eV wide, and another zero could have counted. Its energy hasn't been tested against measurement."], "values": {"unscreened_plasma_energy_of_free_electrons_eV": 2.14, "least_unscreened_plasma_energy_over_polarisations_eV": 2.01, "polarisation_of_plasmon_and_onset": "along c", "lowest_plasmon_eV": 14.57, "interband_onset_eV": null, "reflectance_percent": {"450 nm": 38, "550 nm": 34, "633 nm": 32, "650 nm": 31}, "permittivity_at_633_nm": {"ε1": 11, "ε2": 4.5}, "interband_ε2": {"0.5 eV": 4.1, "0.75 eV": 2.8, "1 eV": 4.5, "1.25 eV": 5.4, "1.5 eV": 3.9, "2 eV": 4.7, "3 eV": 15, "5 eV": 9.4}, "colour_CIELAB": {"L*": 65, "a*": 0, "b*": -6, "C*": 6}, "sunlight_absorbed_by_an_opaque_piece_percent": 68, "daylight_through_a_10_nm_film_percent": 48, "width_of_hyperbolic_range_eV": 0.0, "absorption_of_a_small_sphere_in_water_um2_per_um3": {"400 to 700 nm": 5.9, "700 to 1350 nm": 4.0}, "mean_interband_ε2_from_800_to_2500_nm": 4.1}, "structure": {"cell": {"a": 8.65, "c": 22.499}, "sites": [["Y", "9d", 0.5, 0, 0.5], ["Mg", "3b", 0, 0, 0.5], ["In", "9e", 0.5, 0, 0], ["Te", "6c", 0, 0, 0.2467], ["Te", "18h", 0.163, 0.837, 0.577]], "relaxed_in": "r²SCAN+rVV10", "starting_structure": "a calculated one from the Alexandria database"}, "ground_state": {"method": "r²SCAN+rVV10", "program": "dft", "energy_above_hull_meV_per_atom": 114, "magnetic_order": "none"}, "notes_on_the_results": {"notes": ["The free electrons' plasma energy is 2.14 eV (2.0 across c and 2.4 along c). The plasmon is given for light polarised along c, where the crystal conducts best. That polarisation's ε₁ first rises through zero at 0.63 eV, but with an ε₂ of 3.7 that is too damped to count as a plasmon. With such a loss a zero counts only if its width is under a fifth of its energy, and this one's width is 0.14 eV, which depends on the assumed damping. The lowest zero that is sharp, or has little loss, is the plasmon at 14.57 eV.", "Up to 8 eV, the mean ε₂ of the transitions between bands has local peaks of 5.7 at 1.2 eV and 17 at 3.3 eV. For light polarised along c, the ε₂ of the transitions between bands is already over 1 at 0.3 eV, the lowest energy that is looked at, so no onset is given. A clear window, in which it stays under 1 just above the plasmon, is looked for only where the plasmon lies under 5 eV.", "At 633 nm, depending on the polarisation, it reflects 31% across c and 33% along c, a contrast of 2 points.", "Between 0.5 and 5 eV, a small sphere of it in water absorbs with its most prominent peak at 0.59 eV, where its cross-section for each volume is 12 μm² per μm³ and ε is −2.5 + 4.2i for the polarisation that absorbs most. By 5 eV that cross-section has risen further, to 54. The sphere's plasmon needs ε₁ near −3.5 and a small ε₂.", "From 4.36 eV to 4.83 eV, ε₁ is negative for one polarisation and positive for another. But to count as hyperbolic it has to be larger in size than ε₂ in both, and no such range is 0.05 eV wide. Within that stretch it comes nearest at 4.68 eV, where ε is 1.1 + 9.6i across c and −1.4 + 11i along c."]}, "run_times": {"this_property": ["r²SCAN+rVV10 single point with independent-particle optics (15 atoms, 5×5×5 k-mesh, 251 bands, k·p interpolation between the k-points): 35 s on 16 vCPUs (Intel Xeon)."]}}